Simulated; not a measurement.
{"series": "XPS lines: 2 H at the O vacancy of amorphous Al₂O₃ in a stack of amorphous Al₂O₃ on amorphous SiO₂, by its depth at interface 1, amorphous Al₂O₃ under amorphous SiO₂", "what_changes": "its depth, and with it the local bonds and strain, which differ from site to site. The atom with the hole differs too, as each member says", "about": "These values are gathered from the members' own records, and the series may have further members that aren't given here. A pair of members is compared in the methods that have both. The methods disagree on it if two put it in opposite orders, each by more than any stated margin, and it's otherwise too close to tell if one is within that margin. Signs are counted likewise. A percentage is null where the mean size is within the margin. Agreement between methods doesn't show that they're right.", "quantities": [{"quantity": "the change that the defect makes in an atom's Al 2p binding energy, in eV, with the defect in charge 0", "methods_and_checks": ["XPS binding energies by ΔSCF in VASP 6.6.1, with plane waves to 420 eV and PAW potentials, in the screened hybrid HSE06, the meta-GGA r²SCAN and the GGA PBEsol, each self-consistent. A binding energy is the total energy with one core electron taken from one atom, less the ground state's, with the atoms held. The valence electrons relax about the hole. The hole is spherical and has no spin, and the other core electrons are frozen, so there are no multiplets, spin–orbit splittings, satellites or widths. The structures were relaxed beforehand in our DFT code's HSE06. The runs have the one k-point (¼, ¼, ¼). The electron leaves the cell, and the hole's periodic images are removed by this study's own solution of Komsa and Pasquarello's model, with the layers' calculated optical permittivities. That leaves a lone hole at its nearest interface, with the thick layer on each side going on for ever, and with any layer of under 8.5 Å between them as it is. No layer has free carriers. The defect has the lowest form that a search found near its site, from starts that were built by rule or proposed by learned potentials. It's named as it was built, and its bonds show what it became. Only a few of the added and near atoms have a hole. Most near ones were picked for a bond to an added atom or for the largest change of their potential in our DFT code, so they aren't typical. Each charge has the spin that a search for lower electronic states found in our DFT code, and keeps it with the hole. Of the charges that stayed at the defect, those given are up to three that HSE06 has lowest as the Fermi level crosses the gap of amorphous Al₂O₃, with the one at its top, and the neutral one of a bare O vacancy. None under −4 was tried, and those over +4 only for some impurities and added protons. The defect's own images are removed by that model too, with static permittivities, and its cell is lined up with the clean stack at the far atoms. Each binding energy is calculated as a difference from the same line in a gas, and put on an absolute scale by the measured Al 2p at 79.33 eV in Al(C₅H₇O₂)₃ (as given in Schaaf, Lawrence Berkeley Laboratory preprint LBL-4176, 1975, on an old scale that is probably about 0.2 eV low). A shift uses no measured value. The valence edge of amorphous Al₂O₃ is its bulk's, at the layer's middle in the clean stack, in each functional's own bands, and a crystal's includes spin–orbit coupling. Its distance from this cell's last filled level is our DFT code's, with r²SCAN's for PBEsol. A measurement from the Fermi level is higher by that level's height over the edge. Against measurements, this study's HSE06 values (r²SCAN's at metals) were off on average by 0.32 eV (28.4%) in 55 shifts of atoms at interfaces or defects (with the right sign in 50 of the 51 of 0.3 eV or more), 0.33 eV (12.1%) in 16 shifts between layers (with the right sign in 16 of the 16 of 0.3 eV or more) and 0.42 eV (42% of a typical shift of 1 eV) in 38 lines counted from another element's or from a metal's Fermi level. Our marks are 25% with nine right signs in ten for each of the first two groups, and 0.5 eV for the third. By those, the first misses. Without GeO₂'s values, whose miss led us to change Ge's PAW file, the first group was 0.29 eV (26.6%) off, and the first misses. 49 more measured values have no calculated one. A measured peak's assignment to a bonding is itself often inferred, and some were measured on another shell, as Ga's and Ge's 3d. As a test of the frozen core, HSE06's shifts between gas molecules were set against all-electron ΔSCF in PySCF: Al 2p was, on average over 2 shifts, 0.15 eV (12%) off. Each value is one atom's, in one small model, and atoms of one bonding differ by a few tenths of an eV in a glass. The core is frozen but for the hole."], "members": [{"member": "a vacancy of O, with 2 H (built at O118), 1.3 Å into the amorphous Al₂O₃ from interface 1: Al22, bonded to the added H, with bonds to four O and two H", "HSE06": 0.0, "r²SCAN": -0.01, "PBEsol": -0.04}, {"member": "a vacancy of O, with 2 H (built at O98), 2.2 Å into the amorphous Al₂O₃ from interface 1: Al38, bonded to the added H, with bonds to three O and one H", "HSE06": 0.15, "r²SCAN": 0.13, "PBEsol": 0.11}], "agreement": {"margin": 0.1, "all methods": {"on_each_member's_sign": {"agree": 1, "disagree": 0, "too_close_to_tell": 1}, "on_each_pair's_order": {"agree": 1, "disagree": 0}}, "r²SCAN against HSE06": {"on_each_member's_sign": {"agree": 1, "disagree": 0, "too_close_to_tell": 1}, "on_each_pair's_order": {"agree": 1, "disagree": 0}, "mean_difference": -0.015, "mean_absolute_difference_as_percent_of_the_mean_size": null, "mean_absolute_difference_in_changes_between_members_as_percent_of_their_mean_size": 6.7}, "PBEsol against HSE06": {"on_each_member's_sign": {"agree": 1, "disagree": 0, "too_close_to_tell": 1}, "on_each_pair's_order": {"agree": 1, "disagree": 0}, "mean_difference": -0.04, "mean_absolute_difference_as_percent_of_the_mean_size": null, "mean_absolute_difference_in_changes_between_members_as_percent_of_their_mean_size": 0.0}}}, {"quantity": "the change that the defect makes in an atom's O 1s binding energy, in eV, with the defect in charge 0", "methods_and_checks": ["XPS binding energies by ΔSCF in VASP 6.6.1, with plane waves to 420 eV and PAW potentials, in the screened hybrid HSE06, the meta-GGA r²SCAN and the GGA PBEsol, each self-consistent. A binding energy is the total energy with one core electron taken from one atom, less the ground state's, with the atoms held. The valence electrons relax about the hole. The hole is spherical and has no spin, and the other core electrons are frozen, so there are no multiplets, spin–orbit splittings, satellites or widths. The structures were relaxed beforehand in our DFT code's HSE06. The runs have the one k-point (¼, ¼, ¼). The electron leaves the cell, and the hole's periodic images are removed by this study's own solution of Komsa and Pasquarello's model, with the layers' calculated optical permittivities. That leaves a lone hole at its nearest interface, with the thick layer on each side going on for ever, and with any layer of under 8.5 Å between them as it is. No layer has free carriers. The defect has the lowest form that a search found near its site, from starts that were built by rule or proposed by learned potentials. It's named as it was built, and its bonds show what it became. Only a few of the added and near atoms have a hole. Most near ones were picked for a bond to an added atom or for the largest change of their potential in our DFT code, so they aren't typical. Each charge has the spin that a search for lower electronic states found in our DFT code, and keeps it with the hole. Of the charges that stayed at the defect, those given are up to three that HSE06 has lowest as the Fermi level crosses the gap of amorphous Al₂O₃, with the one at its top, and the neutral one of a bare O vacancy. None under −4 was tried, and those over +4 only for some impurities and added protons. The defect's own images are removed by that model too, with static permittivities, and its cell is lined up with the clean stack at the far atoms. Each binding energy is calculated as a difference from the same line in a gas, and put on an absolute scale by the measured O 1s at 539.9 eV in H₂O (as given in Huang, J. Chem. Theory Comput., 20, 7990, 2024). A shift uses no measured value. The valence edge of amorphous Al₂O₃ is its bulk's, at the layer's middle in the clean stack, in each functional's own bands, and a crystal's includes spin–orbit coupling. Its distance from this cell's last filled level is our DFT code's, with r²SCAN's for PBEsol. A measurement from the Fermi level is higher by that level's height over the edge. Against measurements, this study's HSE06 values (r²SCAN's at metals) were off on average by 0.32 eV (28.4%) in 55 shifts of atoms at interfaces or defects (with the right sign in 50 of the 51 of 0.3 eV or more), 0.33 eV (12.1%) in 16 shifts between layers (with the right sign in 16 of the 16 of 0.3 eV or more) and 0.42 eV (42% of a typical shift of 1 eV) in 38 lines counted from another element's or from a metal's Fermi level. Our marks are 25% with nine right signs in ten for each of the first two groups, and 0.5 eV for the third. By those, the first misses. Without GeO₂'s values, whose miss led us to change Ge's PAW file, the first group was 0.29 eV (26.6%) off, and the first misses. 49 more measured values have no calculated one. A measured peak's assignment to a bonding is itself often inferred, and some were measured on another shell, as Ga's and Ge's 3d. Of the shifts in the first two groups, O's 12 were 0.50 eV (32.1%) off. As a test of the frozen core, HSE06's shifts between gas molecules were set against all-electron ΔSCF in PySCF: O 1s was, on average over 15 shifts, 0.02 eV (1%) off. Each value is one atom's, in one small model, and atoms of one bonding differ by a few tenths of an eV in a glass. The core is frozen but for the hole."], "members": [{"member": "a vacancy of O, with 2 H (built at O118), 1.3 Å into the amorphous Al₂O₃ from interface 1: O125, 3.0 Å from the defect's centre, with bonds to three Al", "HSE06": 0.01, "r²SCAN": 0.02, "PBEsol": 0.01}, {"member": "a vacancy of O, with 2 H (built at O118), 1.3 Å into the amorphous Al₂O₃ from interface 1: O77, 2.7 Å from the defect's centre, with bonds to two Al and one Si", "HSE06": -0.3, "r²SCAN": -0.29, "PBEsol": -0.29}, {"member": "a vacancy of O, with 2 H (built at O98), 2.2 Å into the amorphous Al₂O₃ from interface 1: O189, 3.0 Å from the defect's centre, with bonds to two Al", "HSE06": -0.07, "r²SCAN": -0.08, "PBEsol": -0.07}, {"member": "a vacancy of O, with 2 H (built at O98), 2.2 Å into the amorphous Al₂O₃ from interface 1: O94, 1.8 Å from the defect's centre, with bonds to three Al", "HSE06": 0.23, "r²SCAN": 0.23, "PBEsol": 0.23}], "agreement": {"margin": 0.1, "all methods": {"on_each_member's_sign": {"agree": 2, "disagree": 0, "too_close_to_tell": 2}, "on_each_pair's_order": {"agree": 5, "disagree": 0, "too_close_to_tell": 1}}, "r²SCAN against HSE06": {"on_each_member's_sign": {"agree": 2, "disagree": 0, "too_close_to_tell": 2}, "on_each_pair's_order": {"agree": 5, "disagree": 0, "too_close_to_tell": 1}, "mean_difference": 0.0025, "mean_absolute_difference_as_percent_of_the_mean_size": 4.9, "mean_absolute_difference_in_changes_between_members_as_percent_of_their_mean_size": 4.2}, "PBEsol against HSE06": {"on_each_member's_sign": {"agree": 2, "disagree": 0, "too_close_to_tell": 2}, "on_each_pair's_order": {"agree": 5, "disagree": 0, "too_close_to_tell": 1}, "mean_difference": 0.0025, "mean_absolute_difference_in_changes_between_members_as_percent_of_their_mean_size": 1.8}}}, {"quantity": "the change that the defect makes in an atom's Al 2p binding energy, in eV, with the defect in charge +4", "methods_and_checks": ["XPS binding energies by ΔSCF in VASP 6.6.1, with plane waves to 420 eV and PAW potentials, in the screened hybrid HSE06, the meta-GGA r²SCAN and the GGA PBEsol, each self-consistent. A binding energy is the total energy with one core electron taken from one atom, less the ground state's, with the atoms held. The valence electrons relax about the hole. The hole is spherical and has no spin, and the other core electrons are frozen, so there are no multiplets, spin–orbit splittings, satellites or widths. The structures were relaxed beforehand in our DFT code's HSE06. The runs have the one k-point (¼, ¼, ¼). The electron leaves the cell, and the hole's periodic images are removed by this study's own solution of Komsa and Pasquarello's model, with the layers' calculated optical permittivities. That leaves a lone hole at its nearest interface, with the thick layer on each side going on for ever, and with any layer of under 8.5 Å between them as it is. No layer has free carriers. The defect has the lowest form that a search found near its site, from starts that were built by rule or proposed by learned potentials. It's named as it was built, and its bonds show what it became. Only a few of the added and near atoms have a hole. Most near ones were picked for a bond to an added atom or for the largest change of their potential in our DFT code, so they aren't typical. Each charge has the spin that a search for lower electronic states found in our DFT code, and keeps it with the hole. Of the charges that stayed at the defect, those given are up to three that HSE06 has lowest as the Fermi level crosses the gap of amorphous Al₂O₃, with the one at its top, and the neutral one of a bare O vacancy. None under −4 was tried, and those over +4 only for some impurities and added protons. The defect's own images are removed by that model too, with static permittivities, and its cell is lined up with the clean stack at the far atoms. Each binding energy is calculated as a difference from the same line in a gas, and put on an absolute scale by the measured Al 2p at 79.33 eV in Al(C₅H₇O₂)₃ (as given in Schaaf, Lawrence Berkeley Laboratory preprint LBL-4176, 1975, on an old scale that is probably about 0.2 eV low). A shift uses no measured value. The valence edge of amorphous Al₂O₃ is its bulk's, at the layer's middle in the clean stack, in each functional's own bands, and a crystal's includes spin–orbit coupling. Its distance from this cell's last filled level is our DFT code's, with r²SCAN's for PBEsol. A measurement from the Fermi level is higher by that level's height over the edge. Against measurements, this study's HSE06 values (r²SCAN's at metals) were off on average by 0.32 eV (28.4%) in 55 shifts of atoms at interfaces or defects (with the right sign in 50 of the 51 of 0.3 eV or more), 0.33 eV (12.1%) in 16 shifts between layers (with the right sign in 16 of the 16 of 0.3 eV or more) and 0.42 eV (42% of a typical shift of 1 eV) in 38 lines counted from another element's or from a metal's Fermi level. Our marks are 25% with nine right signs in ten for each of the first two groups, and 0.5 eV for the third. By those, the first misses. Without GeO₂'s values, whose miss led us to change Ge's PAW file, the first group was 0.29 eV (26.6%) off, and the first misses. 49 more measured values have no calculated one. A measured peak's assignment to a bonding is itself often inferred, and some were measured on another shell, as Ga's and Ge's 3d. As a test of the frozen core, HSE06's shifts between gas molecules were set against all-electron ΔSCF in PySCF: Al 2p was, on average over 2 shifts, 0.15 eV (12%) off. Each value is one atom's, in one small model, and atoms of one bonding differ by a few tenths of an eV in a glass. The core is frozen but for the hole."], "members": [{"member": "a vacancy of O, with 2 H (built at O118), 1.4 Å into the amorphous Al₂O₃ from interface 1: Al22, 4.0 Å from the defect's centre, with bonds to five O", "note": "With the defect in charge +4, the passivant has left the vacancy's neighbours, and bonds only to O77 and O194; 18 bonds beyond the defect's own atoms have formed or broken, so the changes include a rearrangement of the stack; the far atoms' levels scatter by up to 0.25 eV about the model of its charge (25% of a shift of 1 eV), so the correction and line-up that all its values share are less sure.", "HSE06": 3.24, "r²SCAN": 3.19, "PBEsol": 2.96}, {"member": "a vacancy of O, with 2 H (built at O98), 2.0 Å into the amorphous Al₂O₃ from interface 1: Al38, 3.1 Å from the defect's centre, with bonds to four O", "note": "With the defect in charge +4, the passivant has left the vacancy's neighbours, and bonds only to O94 and O218; O94 lies 1.3 Å from its own site in the clean stack; 14 bonds beyond the defect's own atoms have formed or broken, so the changes include a rearrangement of the stack; the far atoms' levels scatter by up to 0.18 eV about the model of its charge (18% of a shift of 1 eV), so the correction and line-up that all its values share are less sure.", "HSE06": 3.44, "r²SCAN": 3.4, "PBEsol": 3.25}], "agreement": {"margin": 0.1, "all methods": {"on_each_member's_sign": {"agree": 2, "disagree": 0}, "on_each_pair's_order": {"agree": 1, "disagree": 0}}, "r²SCAN against HSE06": {"on_each_member's_sign": {"agree": 2, "disagree": 0}, "on_each_pair's_order": {"agree": 1, "disagree": 0}, "mean_difference": -0.045, "mean_absolute_difference_as_percent_of_the_mean_size": 1.3, "mean_absolute_difference_in_changes_between_members_as_percent_of_their_mean_size": 5.0}, "PBEsol against HSE06": {"on_each_member's_sign": {"agree": 2, "disagree": 0}, "on_each_pair's_order": {"agree": 1, "disagree": 0}, "mean_difference": -0.235, "mean_absolute_difference_as_percent_of_the_mean_size": 7.0, "mean_absolute_difference_in_changes_between_members_as_percent_of_their_mean_size": 45.0}}}, {"quantity": "the change that the defect makes in an atom's O 1s binding energy, in eV, with the defect in charge +4", "methods_and_checks": ["XPS binding energies by ΔSCF in VASP 6.6.1, with plane waves to 420 eV and PAW potentials, in the screened hybrid HSE06, the meta-GGA r²SCAN and the GGA PBEsol, each self-consistent. A binding energy is the total energy with one core electron taken from one atom, less the ground state's, with the atoms held. The valence electrons relax about the hole. The hole is spherical and has no spin, and the other core electrons are frozen, so there are no multiplets, spin–orbit splittings, satellites or widths. The structures were relaxed beforehand in our DFT code's HSE06. The runs have the one k-point (¼, ¼, ¼). The electron leaves the cell, and the hole's periodic images are removed by this study's own solution of Komsa and Pasquarello's model, with the layers' calculated optical permittivities. That leaves a lone hole at its nearest interface, with the thick layer on each side going on for ever, and with any layer of under 8.5 Å between them as it is. No layer has free carriers. The defect has the lowest form that a search found near its site, from starts that were built by rule or proposed by learned potentials. It's named as it was built, and its bonds show what it became. Only a few of the added and near atoms have a hole. Most near ones were picked for a bond to an added atom or for the largest change of their potential in our DFT code, so they aren't typical. Each charge has the spin that a search for lower electronic states found in our DFT code, and keeps it with the hole. Of the charges that stayed at the defect, those given are up to three that HSE06 has lowest as the Fermi level crosses the gap of amorphous Al₂O₃, with the one at its top, and the neutral one of a bare O vacancy. None under −4 was tried, and those over +4 only for some impurities and added protons. The defect's own images are removed by that model too, with static permittivities, and its cell is lined up with the clean stack at the far atoms. Each binding energy is calculated as a difference from the same line in a gas, and put on an absolute scale by the measured O 1s at 539.9 eV in H₂O (as given in Huang, J. Chem. Theory Comput., 20, 7990, 2024). A shift uses no measured value. The valence edge of amorphous Al₂O₃ is its bulk's, at the layer's middle in the clean stack, in each functional's own bands, and a crystal's includes spin–orbit coupling. Its distance from this cell's last filled level is our DFT code's, with r²SCAN's for PBEsol. A measurement from the Fermi level is higher by that level's height over the edge. Against measurements, this study's HSE06 values (r²SCAN's at metals) were off on average by 0.32 eV (28.4%) in 55 shifts of atoms at interfaces or defects (with the right sign in 50 of the 51 of 0.3 eV or more), 0.33 eV (12.1%) in 16 shifts between layers (with the right sign in 16 of the 16 of 0.3 eV or more) and 0.42 eV (42% of a typical shift of 1 eV) in 38 lines counted from another element's or from a metal's Fermi level. Our marks are 25% with nine right signs in ten for each of the first two groups, and 0.5 eV for the third. By those, the first misses. Without GeO₂'s values, whose miss led us to change Ge's PAW file, the first group was 0.29 eV (26.6%) off, and the first misses. 49 more measured values have no calculated one. A measured peak's assignment to a bonding is itself often inferred, and some were measured on another shell, as Ga's and Ge's 3d. Of the shifts in the first two groups, O's 12 were 0.50 eV (32.1%) off. As a test of the frozen core, HSE06's shifts between gas molecules were set against all-electron ΔSCF in PySCF: O 1s was, on average over 15 shifts, 0.02 eV (1%) off. Each value is one atom's, in one small model, and atoms of one bonding differ by a few tenths of an eV in a glass. The core is frozen but for the hole."], "members": [{"member": "a vacancy of O, with 2 H (built at O118), 1.4 Å into the amorphous Al₂O₃ from interface 1: O125, 2.4 Å from the defect's centre, with bonds to three Al", "note": "With the defect in charge +4, the passivant has left the vacancy's neighbours, and bonds only to O77 and O194; 18 bonds beyond the defect's own atoms have formed or broken, so the changes include a rearrangement of the stack; the far atoms' levels scatter by up to 0.25 eV about the model of its charge (25% of a shift of 1 eV), so the correction and line-up that all its values share are less sure.", "HSE06": 2.19, "r²SCAN": 2.19, "PBEsol": 2.09}, {"member": "a vacancy of O, with 2 H (built at O118), 1.4 Å into the amorphous Al₂O₃ from interface 1: O77, bonded to the added H, with bonds to one Al, one H and one Si", "note": "With the defect in charge +4, the passivant has left the vacancy's neighbours, and bonds only to O77 and O194; 18 bonds beyond the defect's own atoms have formed or broken, so the changes include a rearrangement of the stack; the far atoms' levels scatter by up to 0.25 eV about the model of its charge (25% of a shift of 1 eV), so the correction and line-up that all its values share are less sure.", "HSE06": 3.86, "r²SCAN": 3.81, "PBEsol": 3.6}, {"member": "a vacancy of O, with 2 H (built at O98), 2.0 Å into the amorphous Al₂O₃ from interface 1: O189, 3.3 Å from the defect's centre, with bonds to two Al", "note": "With the defect in charge +4, the passivant has left the vacancy's neighbours, and bonds only to O94 and O218; O94 lies 1.3 Å from its own site in the clean stack; 14 bonds beyond the defect's own atoms have formed or broken, so the changes include a rearrangement of the stack; the far atoms' levels scatter by up to 0.18 eV about the model of its charge (18% of a shift of 1 eV), so the correction and line-up that all its values share are less sure.", "HSE06": 2.3, "r²SCAN": 2.28, "PBEsol": 2.23}, {"member": "a vacancy of O, with 2 H (built at O98), 2.0 Å into the amorphous Al₂O₃ from interface 1: O94, bonded to the added H, with bonds to two Al and one H", "note": "With the defect in charge +4, the passivant has left the vacancy's neighbours, and bonds only to O94 and O218; O94 lies 1.3 Å from its own site in the clean stack; 14 bonds beyond the defect's own atoms have formed or broken, so the changes include a rearrangement of the stack; the far atoms' levels scatter by up to 0.18 eV about the model of its charge (18% of a shift of 1 eV), so the correction and line-up that all its values share are less sure.", "HSE06": 3.67, "r²SCAN": 3.67, "PBEsol": 3.47}], "agreement": {"margin": 0.1, "all methods": {"on_each_member's_sign": {"agree": 4, "disagree": 0}, "on_each_pair's_order": {"agree": 5, "disagree": 0, "too_close_to_tell": 1}}, "r²SCAN against HSE06": {"on_each_member's_sign": {"agree": 4, "disagree": 0}, "on_each_pair's_order": {"agree": 5, "disagree": 0, "too_close_to_tell": 1}, "mean_difference": -0.0175, "mean_absolute_difference_as_percent_of_the_mean_size": 0.6, "mean_absolute_difference_in_changes_between_members_as_percent_of_their_mean_size": 2.7}, "PBEsol against HSE06": {"on_each_member's_sign": {"agree": 4, "disagree": 0}, "on_each_pair's_order": {"agree": 6, "disagree": 0}, "mean_difference": -0.157, "mean_absolute_difference_as_percent_of_the_mean_size": 5.2, "mean_absolute_difference_in_changes_between_members_as_percent_of_their_mean_size": 10.5}}}, {"quantity": "the change that the defect makes in an atom's Al 2p binding energy, in eV, with the defect in charge +2", "methods_and_checks": ["XPS binding energies by ΔSCF in VASP 6.6.1, with plane waves to 420 eV and PAW potentials, in the screened hybrid HSE06, the meta-GGA r²SCAN and the GGA PBEsol, each self-consistent. A binding energy is the total energy with one core electron taken from one atom, less the ground state's, with the atoms held. The valence electrons relax about the hole. The hole is spherical and has no spin, and the other core electrons are frozen, so there are no multiplets, spin–orbit splittings, satellites or widths. The structures were relaxed beforehand in our DFT code's HSE06. The runs have the one k-point (¼, ¼, ¼). The electron leaves the cell, and the hole's periodic images are removed by this study's own solution of Komsa and Pasquarello's model, with the layers' calculated optical permittivities. That leaves a lone hole at its nearest interface, with the thick layer on each side going on for ever, and with any layer of under 8.5 Å between them as it is. No layer has free carriers. The defect has the lowest form that a search found near its site, from starts that were built by rule or proposed by learned potentials. It's named as it was built, and its bonds show what it became. Only a few of the added and near atoms have a hole. Most near ones were picked for a bond to an added atom or for the largest change of their potential in our DFT code, so they aren't typical. Each charge has the spin that a search for lower electronic states found in our DFT code, and keeps it with the hole. Of the charges that stayed at the defect, those given are up to three that HSE06 has lowest as the Fermi level crosses the gap of amorphous Al₂O₃, with the one at its top, and the neutral one of a bare O vacancy. None under −4 was tried, and those over +4 only for some impurities and added protons. The defect's own images are removed by that model too, with static permittivities, and its cell is lined up with the clean stack at the far atoms. Each binding energy is calculated as a difference from the same line in a gas, and put on an absolute scale by the measured Al 2p at 79.33 eV in Al(C₅H₇O₂)₃ (as given in Schaaf, Lawrence Berkeley Laboratory preprint LBL-4176, 1975, on an old scale that is probably about 0.2 eV low). A shift uses no measured value. The valence edge of amorphous Al₂O₃ is its bulk's, at the layer's middle in the clean stack, in each functional's own bands, and a crystal's includes spin–orbit coupling. Its distance from this cell's last filled level is our DFT code's, with r²SCAN's for PBEsol. A measurement from the Fermi level is higher by that level's height over the edge. Against measurements, this study's HSE06 values (r²SCAN's at metals) were off on average by 0.32 eV (28.4%) in 55 shifts of atoms at interfaces or defects (with the right sign in 50 of the 51 of 0.3 eV or more), 0.33 eV (12.1%) in 16 shifts between layers (with the right sign in 16 of the 16 of 0.3 eV or more) and 0.42 eV (42% of a typical shift of 1 eV) in 38 lines counted from another element's or from a metal's Fermi level. Our marks are 25% with nine right signs in ten for each of the first two groups, and 0.5 eV for the third. By those, the first misses. Without GeO₂'s values, whose miss led us to change Ge's PAW file, the first group was 0.29 eV (26.6%) off, and the first misses. 49 more measured values have no calculated one. A measured peak's assignment to a bonding is itself often inferred, and some were measured on another shell, as Ga's and Ge's 3d. As a test of the frozen core, HSE06's shifts between gas molecules were set against all-electron ΔSCF in PySCF: Al 2p was, on average over 2 shifts, 0.15 eV (12%) off. Each value is one atom's, in one small model, and atoms of one bonding differ by a few tenths of an eV in a glass. The core is frozen but for the hole."], "members": [{"member": "a vacancy of O, with 2 H (built at O118), 1.8 Å into the amorphous Al₂O₃ from interface 1: Al22, bonded to the added H, with bonds to four O and one H", "note": "With the defect in charge +2, 6 bonds beyond the defect's own atoms have formed or broken, so the changes include a rearrangement of the stack."}, {"member": "a vacancy of O, with 2 H (built at O98), 3.0 Å into the amorphous Al₂O₃ from interface 1: Al38, bonded to the added H, with bonds to three O and one H"}]}, {"quantity": "the change that the defect makes in an atom's O 1s binding energy, in eV, with the defect in charge +2", "methods_and_checks": ["XPS binding energies by ΔSCF in VASP 6.6.1, with plane waves to 420 eV and PAW potentials, in the screened hybrid HSE06, the meta-GGA r²SCAN and the GGA PBEsol, each self-consistent. A binding energy is the total energy with one core electron taken from one atom, less the ground state's, with the atoms held. The valence electrons relax about the hole. The hole is spherical and has no spin, and the other core electrons are frozen, so there are no multiplets, spin–orbit splittings, satellites or widths. The structures were relaxed beforehand in our DFT code's HSE06. The runs have the one k-point (¼, ¼, ¼). The electron leaves the cell, and the hole's periodic images are removed by this study's own solution of Komsa and Pasquarello's model, with the layers' calculated optical permittivities. That leaves a lone hole at its nearest interface, with the thick layer on each side going on for ever, and with any layer of under 8.5 Å between them as it is. No layer has free carriers. The defect has the lowest form that a search found near its site, from starts that were built by rule or proposed by learned potentials. It's named as it was built, and its bonds show what it became. Only a few of the added and near atoms have a hole. Most near ones were picked for a bond to an added atom or for the largest change of their potential in our DFT code, so they aren't typical. Each charge has the spin that a search for lower electronic states found in our DFT code, and keeps it with the hole. Of the charges that stayed at the defect, those given are up to three that HSE06 has lowest as the Fermi level crosses the gap of amorphous Al₂O₃, with the one at its top, and the neutral one of a bare O vacancy. None under −4 was tried, and those over +4 only for some impurities and added protons. The defect's own images are removed by that model too, with static permittivities, and its cell is lined up with the clean stack at the far atoms. Each binding energy is calculated as a difference from the same line in a gas, and put on an absolute scale by the measured O 1s at 539.9 eV in H₂O (as given in Huang, J. Chem. Theory Comput., 20, 7990, 2024). A shift uses no measured value. The valence edge of amorphous Al₂O₃ is its bulk's, at the layer's middle in the clean stack, in each functional's own bands, and a crystal's includes spin–orbit coupling. Its distance from this cell's last filled level is our DFT code's, with r²SCAN's for PBEsol. A measurement from the Fermi level is higher by that level's height over the edge. Against measurements, this study's HSE06 values (r²SCAN's at metals) were off on average by 0.32 eV (28.4%) in 55 shifts of atoms at interfaces or defects (with the right sign in 50 of the 51 of 0.3 eV or more), 0.33 eV (12.1%) in 16 shifts between layers (with the right sign in 16 of the 16 of 0.3 eV or more) and 0.42 eV (42% of a typical shift of 1 eV) in 38 lines counted from another element's or from a metal's Fermi level. Our marks are 25% with nine right signs in ten for each of the first two groups, and 0.5 eV for the third. By those, the first misses. Without GeO₂'s values, whose miss led us to change Ge's PAW file, the first group was 0.29 eV (26.6%) off, and the first misses. 49 more measured values have no calculated one. A measured peak's assignment to a bonding is itself often inferred, and some were measured on another shell, as Ga's and Ge's 3d. Of the shifts in the first two groups, O's 12 were 0.50 eV (32.1%) off. As a test of the frozen core, HSE06's shifts between gas molecules were set against all-electron ΔSCF in PySCF: O 1s was, on average over 15 shifts, 0.02 eV (1%) off. Each value is one atom's, in one small model, and atoms of one bonding differ by a few tenths of an eV in a glass. The core is frozen but for the hole."], "members": [{"member": "a vacancy of O, with 2 H (built at O118), 1.8 Å into the amorphous Al₂O₃ from interface 1: O125, bonded to the added H, with bonds to two Al and one H", "note": "With the defect in charge +2, 6 bonds beyond the defect's own atoms have formed or broken, so the changes include a rearrangement of the stack."}, {"member": "a vacancy of O, with 2 H (built at O118), 1.8 Å into the amorphous Al₂O₃ from interface 1: O77, 2.8 Å from the defect's centre, with bonds to two Al and one Si", "note": "With the defect in charge +2, 6 bonds beyond the defect's own atoms have formed or broken, so the changes include a rearrangement of the stack."}, {"member": "a vacancy of O, with 2 H (built at O98), 3.0 Å into the amorphous Al₂O₃ from interface 1: O189, bonded to the added H, with bonds to two Al and one H"}, {"member": "a vacancy of O, with 2 H (built at O98), 3.0 Å into the amorphous Al₂O₃ from interface 1: O94, 2.0 Å from the defect's centre, with bonds to three Al"}]}]}